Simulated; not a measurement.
{"title": "As in place of Si, by its depth in Si(001)-2×1, with its top layer of P", "sort": "surface segregation", "process": "epitaxy on Si from the vapour, or its doping, pretreatment or contamination", "equation": "As (deep) + Si (shallow) → As (shallow) + Si (deep)", "surface": "Si(001)-2×1, with its top layer of P: rows of dimers, eight to a cell. It is clean.", "series": [{"series": "surface segregation, as the top layers change (dopant: As; crystal: Si; face: (001)-2×1; cover: none)", "what_changes": "the top layers", "here": "with its top layer of P, where the dopant replaces only Si, whose outermost layer is the buried second one"}, {"series": "surface segregation, as the dopant changes (crystal: Si; face: (001)-2×1; cover: none; top layers: with its top layer of P; where the dopant replaces only Si, whose outermost layer is the buried second one)", "what_changes": "the dopant", "here": "As"}], "method": {"slab": "The slab has 14 atomic layers, and was built at the bulk's r²SCAN+rVV10 lattice constants. Its lowest two layers are held, as is the underside's ending of H. The top's reconstruction and cover were chosen, and weren't tested against others. The dopant was relaxed from the lattice's sites. No other form, such as an interstitial, was searched for. For this record DFT relaxed all but the 64 held atoms of the slab's 256 (Si₂₀₇AsP₁₆H₃₂), in a periodic cell of 15.37 by 15.37 Å at 90° (2.36 nm²) that is 32.5 Å high.", "dft": "Plane-wave PAW DFT in our DFT code, with a cutoff of 510 eV (around which the plane waves fade out), the single k-point (0.25, 0.25), Gaussian smearing of 0.02 eV and a dipole correction. Structures were converged on r²SCAN+rVV10's own forces, to 0.03 eV/Å unless a doubt says otherwise, by our optimiser, in which a learned potential only chooses the next point. Each energy is then a single point with a search for lower electronic states, magnetic ones included. The values in HSE06-D3(BJ), rev-vdW-DF2 and RPBE are such single points on r²SCAN+rVV10's structures, and not those methods' own minima or saddles. RPBE has no dispersion term, so can put a state that dispersion binds, as it does a large adsorbed molecule, far too high.", "search": "Each slab was relaxed by DFT from the built lattice, with no search for rebuilt forms, so a lower form may exist.", "warnings": "The optimiser's points go through the program's interface for dynamics, which can warn of a trajectory's energy whenever the search jumps to an unrelated structure. A real change of electronic state at a given structure shows against its single point, and is then listed as a doubt."}, "known_errors": ["This sort of step missed our check against measurements. Against 6 measured segregation enthalpies on Si(001) and Ge(001), r²SCAN+rVV10 was off by 0.29 eV on average (53% of their mean size), and too low in 4. On the same structures the error was 0.30 eV (53%) in HSE06-D3(BJ), 0.26 eV (47%) in rev-vdW-DF2, 0.28 eV (51%) in RPBE. Of 9 differences over 0.3 eV between those cases, r²SCAN+rVV10 had the right sign in 8, and was off by 0.39 eV (72%) on average. The references are all one laboratory's, from growth that may not have reached equilibrium, and no compound was checked.", "On our structures, mostly of non-metals, VASP's single points repeated 133 of r²SCAN+rVV10's barriers to 0.008 eV on average (1% of their mean size), and 159 reaction energies to 0.012 eV (1%). A finer k-mesh moved such values by under 0.01 eV on average (under 1%), and by 0.17 eV at most.", "Segregation energies can depend more on the k-mesh than that average, where the dopant gives a carrier. A dopant can also give its carrier to the surface's own states, and its energy then needn't have levelled off by the deep reference's layer.", "Energies are electronic ones, extrapolated to no smearing, with no zero-point, thermal or entropy terms and no spin–orbit coupling. They hold for this slab and coverage, and the slab's size wasn't varied for this case."], "values": [{"quantity": "segregation energy to the second atomic layer", "definition": "The neutral slab's energy with the As atom there, less that with it in the ninth atomic layer, so it's negative where the shallower site is favoured. There is one As atom to 236 Å² of the face, so neither state is the dilute bulk's.", "eV": {"r²SCAN+rVV10": 0.02, "HSE06-D3(BJ)": 0.0, "rev-vdW-DF2": -0.04, "RPBE": -0.05}, "agreement": "The slab's 3 methods with dispersion lie on both sides of zero, and span 0.06 eV."}, {"quantity": "segregation energy to the third atomic layer (between the dimer rows)", "definition": "As for the value before, at this site.", "eV": {"r²SCAN+rVV10": 0.06, "HSE06-D3(BJ)": 0.04, "rev-vdW-DF2": 0.05, "RPBE": 0.05}, "agreement": "The slab's 3 methods with dispersion agree on the sign, and span 0.02 eV. RPBE, without dispersion, has the same sign as r²SCAN+rVV10."}, {"quantity": "segregation energy to the third atomic layer (under a dimer row)", "definition": "As for the value before, at this site.", "eV": {"r²SCAN+rVV10": -0.21, "HSE06-D3(BJ)": -0.31, "rev-vdW-DF2": -0.12, "RPBE": -0.07}, "agreement": "The slab's 3 methods with dispersion agree on the sign, and span 0.19 eV, or 90% of r²SCAN+rVV10's value. RPBE, without dispersion, has the same sign as r²SCAN+rVV10."}, {"quantity": "segregation energy to the fourth atomic layer (between the dimer rows)", "definition": "As for the value before, at this site.", "eV": {"r²SCAN+rVV10": 0.05, "HSE06-D3(BJ)": 0.03, "rev-vdW-DF2": 0.06, "RPBE": 0.09}, "agreement": "The slab's 3 methods with dispersion agree on the sign, and span 0.03 eV. RPBE, without dispersion, has the same sign as r²SCAN+rVV10."}, {"quantity": "segregation energy to the fourth atomic layer (under a dimer row)", "definition": "As for the value before, at this site.", "eV": {"r²SCAN+rVV10": -0.11, "HSE06-D3(BJ)": -0.2, "rev-vdW-DF2": -0.03, "RPBE": 0.03}, "agreement": "The slab's 3 methods with dispersion agree on the sign, and span 0.17 eV, or 155% of r²SCAN+rVV10's value."}, {"quantity": "segregation energy to the sixth atomic layer", "definition": "As for the value before, at this site.", "eV": {"r²SCAN+rVV10": -0.02, "HSE06-D3(BJ)": -0.06, "rev-vdW-DF2": 0.01, "RPBE": 0.04}, "agreement": "The slab's 3 methods with dispersion lie on both sides of zero, and span 0.07 eV."}], "notes": ["HSE06-D3(BJ)'s values are less sure, since the program warned of the state “As in the third atomic layer (between the dimer rows)”, the state “As in the third atomic layer (under a dimer row)”, the state “As in the fourth atomic layer (between the dimer rows)”, the state “As in the fourth atomic layer (under a dimer row)”, the state “As in the sixth atomic layer” and the state “As in the ninth atomic layer” (gap may close)."], "states": {"about": "All of these are r²SCAN+rVV10's, unless a key names another method. An atom's number is its place in the cell, and a bonded neighbour is any atom within about 1.3 times the sum of the covalent radii, which at a saddle can be a mere contact. Bader's charges are left out where their basins were doubtful, and on a slab with covalent bonds between like atoms, where their signs can mislead. Löwdin's are on another scale, and are too positive by the electrons that their orbitals miss, as their mean shows. Atoms' moments are Hirshfeld's. A slab's gap and edges are those of the whole thin slab at its k-points, surface states and underside included, so they aren't the material's own. Those points omit Γ, so they can overstate even the slab's gap, and serve only to compare states. The dipole is the whole cell's, and is positive where its positive end is on top.", "each": [{"state": "As in the second atomic layer", "formula": "Si₂₀₇AsP₁₆H₃₂", "forms_relaxed_by_dft": 4, "bonded_neighbours_Å": {"As23": "Si39 2.39, Si38 2.50, P11 2.58, P7 2.61"}, "loewdin_charges_e": {"As23": 0.08, "mean of all atoms": 0.04}, "moments_muB": {"cell": 1.0, "P7": 0.18, "P11": 0.16}, "gap_eV": {"r²SCAN+rVV10": 0.38, "HSE06-D3(BJ)": 0.63}, "band_edges_from_the_vacuum_eV": {"r²SCAN+rVV10": {"highest_filled": -5.23, "lowest_empty": -4.85}, "HSE06-D3(BJ)": {"highest_filled": -5.31, "lowest_empty": -4.69}}, "dipole_e_Å": -1.1, "positions_Å": "P7 8.57 3.61 24.64; P11 8.56 7.91 24.63; As23 7.79 5.77 23.40; Si38 5.70 5.77 22.04; Si39 9.55 5.76 21.78"}, {"state": "As in the third atomic layer (between the dimer rows)", "formula": "Si₂₀₇AsP₁₆H₃₂", "forms_relaxed_by_dft": 2, "bonded_neighbours_Å": {"As38": "Si58 2.47, Si54 2.47, Si22 2.52, Si23 2.52"}, "loewdin_charges_e": {"As38": -0.01, "mean of all atoms": 0.04}, "moments_muB": {"cell": 1.0}, "gap_eV": {"r²SCAN+rVV10": 0.13, "HSE06-D3(BJ)": 0.25}, "band_edges_from_the_vacuum_eV": {"r²SCAN+rVV10": {"highest_filled": -4.85, "lowest_empty": -4.72}, "HSE06-D3(BJ)": {"highest_filled": -4.79, "lowest_empty": -4.54}}, "dipole_e_Å": -1.09, "positions_Å": "Si22 3.51 5.77 23.27; Si23 8.03 5.76 23.27; As38 5.77 5.77 22.15; Si54 5.77 3.79 20.67; Si58 5.77 7.74 20.67"}, {"state": "As in the third atomic layer (under a dimer row)", "formula": "Si₂₀₇AsP₁₆H₃₂", "forms_relaxed_by_dft": 2, "bonded_neighbours_Å": {"As39": "Si55 2.36, Si59 2.36, Si23 2.37, Si24 2.37"}, "loewdin_charges_e": {"As39": 0.03, "mean of all atoms": 0.04}, "moments_muB": {"cell": 1.0}, "gap_eV": {"r²SCAN+rVV10": 0.08, "HSE06-D3(BJ)": 0.18}, "band_edges_from_the_vacuum_eV": {"HSE06-D3(BJ)": {"highest_filled": -4.67, "lowest_empty": -4.49}}, "dipole_e_Å": -1.08, "positions_Å": "Si23 7.89 5.77 23.26; Si24 11.33 5.77 23.26; As39 9.61 5.77 21.62; Si55 9.61 3.79 20.33; Si59 9.61 7.74 20.33"}, {"state": "As in the fourth atomic layer (between the dimer rows)", "formula": "Si₂₀₇AsP₁₆H₃₂", "forms_relaxed_by_dft": 2, "bonded_neighbours_Å": {"As58": "Si74 2.46, Si75 2.46, Si38 2.47, Si42 2.47"}, "loewdin_charges_e": {"As58": 0.01, "mean of all atoms": 0.04}, "moments_muB": {"cell": 0.97}, "gap_eV": {"r²SCAN+rVV10": 0.06, "HSE06-D3(BJ)": 0.15}, "band_edges_from_the_vacuum_eV": {"HSE06-D3(BJ)": {"highest_filled": -4.64, "lowest_empty": -4.5}}, "dipole_e_Å": -1.07, "positions_Å": "Si38 5.76 5.71 22.18; Si42 5.76 9.66 22.18; As58 5.77 7.69 20.70; Si74 3.85 7.69 19.15; Si75 7.68 7.68 19.15"}, {"state": "As in the fourth atomic layer (under a dimer row)", "formula": "Si₂₀₇AsP₁₆H₃₂", "forms_relaxed_by_dft": 2, "bonded_neighbours_Å": {"As59": "Si43 2.37, Si39 2.37, Si76 2.40, Si75 2.40"}, "loewdin_charges_e": {"As59": 0.04, "mean of all atoms": 0.04}, "moments_muB": {"cell": 0.97}, "gap_eV": {"r²SCAN+rVV10": 0.06, "HSE06-D3(BJ)": 0.15}, "band_edges_from_the_vacuum_eV": {"HSE06-D3(BJ)": {"highest_filled": -4.66, "lowest_empty": -4.52}}, "dipole_e_Å": -1.12, "positions_Å": "Si39 9.61 5.72 21.69; Si43 9.61 9.65 21.69; As59 9.61 7.69 20.37; Si75 7.53 7.69 19.17; Si76 11.68 7.69 19.17"}, {"state": "As in the sixth atomic layer", "formula": "Si₂₀₇AsP₁₆H₃₂", "forms_relaxed_by_dft": 2, "bonded_neighbours_Å": {"As87": "Si102 2.41, Si75 2.43, Si71 2.43, Si103 2.46"}, "loewdin_charges_e": {"As87": 0.02, "mean of all atoms": 0.04}, "moments_muB": {"cell": 0.94}, "gap_eV": {"r²SCAN+rVV10": 0.05, "HSE06-D3(BJ)": 0.13}, "band_edges_from_the_vacuum_eV": {"HSE06-D3(BJ)": {"highest_filled": -4.65, "lowest_empty": -4.52}}, "dipole_e_Å": -1.13, "positions_Å": "Si71 7.61 3.79 19.24; Si75 7.60 7.75 19.24; As87 7.63 5.77 17.84; Si102 5.70 5.77 16.40; Si103 9.68 5.76 16.48"}, {"state": "As in the ninth atomic layer", "formula": "Si₂₀₇AsP₁₆H₃₂", "forms_relaxed_by_dft": 2, "bonded_neighbours_Å": {"As139": "Si122 2.42, Si151 2.43, Si155 2.43, Si123 2.44"}, "loewdin_charges_e": {"As139": 0.01, "mean of all atoms": 0.04}, "moments_muB": {"cell": 0.94}, "gap_eV": {"r²SCAN+rVV10": 0.05, "HSE06-D3(BJ)": 0.13}, "band_edges_from_the_vacuum_eV": {"HSE06-D3(BJ)": {"highest_filled": -4.66, "lowest_empty": -4.53}}, "dipole_e_Å": -1.16, "positions_Å": "Si122 5.71 7.69 15.13; Si123 9.68 7.68 15.21; As139 7.71 7.69 13.76; Si151 7.70 5.71 12.36; Si155 7.69 9.67 12.36"}]}, "run_times": ["a run of our DFT code that needed more memory, 16 runs (256 atoms): 342 to 1,709 s each on 16 vCPUs (AMD EPYC, Intel Xeon).", "r²SCAN+rVV10 relaxation in our DFT code, with the learned potential PET-MAD choosing the steps, 16 runs (256 atoms): 350 to 1,260 s each on 32 vCPUs (AMD EPYC, Intel Xeon).", "r²SCAN+rVV10 single point in our DFT code, with a search for lower electronic states, 16 runs (256 atoms): 267 to 629 s each on 16 vCPUs (AMD EPYC, Intel Xeon).", "rev-vdW-DF2 single point in our DFT code, with a search for lower electronic states, 7 runs (256 atoms): 280 to 617 s each on 16 vCPUs (AMD EPYC).", "RPBE single point in our DFT code, with a search for lower electronic states, 7 runs (256 atoms): 216 to 803 s each on 16 vCPUs (AMD EPYC, Intel Xeon).", "HSE06-D3(BJ) single point in our DFT code, with a search for lower electronic states, 7 runs (256 atoms): 33 to 37 s each on one H200."]}